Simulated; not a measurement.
{"property": "core-level binding energies and their shifts (XPS)", "surface": "bare monoclinic HfO₂(001)", "species": "EtSH (ethanethiol), after a reaction on the surface. It is split into C2H5S (bonded to the surface's Hf) and H (bonded to the surface's O). Within the adsorbate 1 S–H bond opened.", "structure_from": "r²SCAN+rVV10 in our DFT code relaxed it, after a search with a learned potential. That search was for the whole adsorbate and met this product on the way, so other products may lie lower, and the barrier to it wasn't calculated. In that functional it lies at -1.99 eV from the clean slab and the free adsorbate.", "series": ["Core levels of the products of the adsorption of ethyl compounds, EtX, on bare monoclinic HfO₂(001), changing the head group X", "Core levels of the products of the adsorption of EtSH on bare HfO₂, changing its form and face", "Core levels of the products of the adsorption of EtSH on monoclinic HfO₂(001), changing how the surface is ended"], "slab": "The slab was cut from the bulk crystal, with 4 trilayers, of which the lowest is held. Its back is bare and relaxed. Here its cell has 64 O, 32 Hf, 2 C, S and 6 H in all, on 1.06 nm², which makes 0.95 of the added species per nm². The clean face is metastable, as a rearranged form of a slab of 96 atoms lies about 0.4 eV lower in r²SCAN+rVV10.", "definition": "A binding energy is the energy that takes one electron out of that atom's core shell, with the other electrons relaxed and the nuclei held, as in the main line of an X-ray photoelectron spectrum (XPS). It counts from the clean face's vacuum level, with the substrate's own lines held where they are on the clean face, as spectra are aligned in practice. A measured spectrum counts from the sample's Fermi level, and so lies several eV lower, so it's the distances between the lines here, the substrate's included, that compare with one. A shift is this line less the other, so that a positive one is a higher binding energy. Its initial-state part is the change in the depth of the shell's Kohn–Sham level without a hole, and its final-state part is the rest, which is negative where the hole is better screened. Satellites, multiplets and vibrations are left out.", "method": "Plane-wave PAW DFT in VASP 6.6.1, in r²SCAN, HSE06 and PBEsol, all on that one structure, with a cutoff of 450 eV, real-space projectors, Gaussian smearing of 0.05 eV, the Γ point, and the Coulomb kernel cut off across the vacuum. The PAW files are O, Hf_sv_GW, C, S_GW and H. Each energy is the difference of two self-consistent total energies, with and without the hole (ΔSCF). The hole is spherical and has no spin, and the rest of the core is frozen. The runs have no spin. The electron leaves the slab. Our own classical correction turns the thin slab, with a hole in every cell, into a thick solid with one hole. It treats the hole as a charge in a layered dielectric (after Komsa and Pasquarello, Phys. Rev. Lett. 110, 095505, 2013), whose permittivity is the slab's own answer to a field in r²SCAN. With a hole the bands' fillings are held, with few or no empty bands, so VASP's warnings of too few bands and of their order are expected. The energy is minimised until a step gains under 3 meV, or for at most 16 steps (twice, if those still gain over 30), in PBEsol from the ground state's orbitals, and then in each other functional from the last one's. That aims at the state which grows out of the ground state, though where the hole pulls an empty level down, electrons can drift into it. Charges are Bader's, from critic2, and count the hole's own. They're only a rough guide to a shift, since a hole makes its atom's basin swell, and the border between two atoms of one element moves easily. So a species' gain of Bader electrons overstates what the hole draws from the slab, most of all where its atom is bonded to the surface. A bond here is a distance within about 0.4 Å of the sum of two covalent radii.", "scale": "The calculation gives only differences, so each functional is made to match one measured line of each element, which no shift depends on: S 2p3/2 at 170.2 eV in H2S gas (as given by Jolly, 1980); C 1s at 290.84 eV in CH4 gas (as given by Wang and Chong, 2025); Hf 4f7/2 at 14.2 eV from the Fermi level in hafnium (as given by the X-Ray Data Booklet), with HSE06 made to match r²SCAN on HfCl4 gas instead; O 1s at 539.9 eV in H2O gas (as given by Ozaki et al., 2016). ", "known_errors": "Our lab check was on OH, water and small molecules on oxides, half of them on TiO₂. r²SCAN missed 14 measured shifts between two lines of one element in one sample by 0.30 eV on average, or 11% of their mean size (HSE06 by 0.31 eV and PBEsol by 0.29 eV), and by 1.1 at most, and had the right sign in 14 of the 14 of 0.2 eV or more. It missed 4 distances between lines of unlike elements by 0.34 eV on average, or 0.16% (HSE06 by 0.26 eV and PBEsol by 0.53 eV), and by 0.5 at most. That met our own marks. It had no case like this one, with such a species on this sort of substrate, so these values' errors may be larger. A transition metal's own line in a compound is less sure: r²SCAN missed 6 measured shifts of Ti, Cr, Fe and Co between gases by 0.45 eV on average, or 18% (HSE06 by 0.30 eV). The scale of Hf is set in a metallic crystal, and carries over to other materials less well. On such scales r²SCAN's binding energies of gases were off from measurements by -0.1 to +0.1 eV for Sn, -1.2 to -0.3 eV for Ti, -1.1 to -0.3 eV for Cr, +0.3 to +0.4 eV for Fe and +0.2 to +0.9 eV for Co (at most 0.3%), and no other element was tested. A distance between such a line and another element's has that error too, and shifts between like compounds should be surer. On the molecules by which we chose the PAW files, r²SCAN's shifts differed on average from those of all-electron PySCF, whose whole core relaxes, by 0.29 eV for S (6%; 6 molecules; 0.05 eV in the final-state part alone), 0.05 eV for C (1%; 10 molecules; 0.03 eV in the final-state part alone), 0.04 eV for Hf (2%; 3 molecules; 0.25 eV in the final-state part alone) and 0.03 eV for O (2%; 8 molecules; 0.05 eV in the final-state part alone). In tests on a few insulators and semiconductors, a line moved by 0.03 eV on average and 0.16 at most with the holes twice as far apart, at the same coverage (21 holes, in PBEsol); by 0.03 eV on average and 0.10 at most with a thicker slab (9 holes, in PBEsol); by 0.01 eV on average and 0.08 at most with a finer k-mesh (15 holes, in PBEsol); by 0.03 eV on average and 0.13 at most with a cutoff of 600 eV and exact projectors (9 holes, in r²SCAN). Between our thin slabs of one compound, the distance of the substrate's own lines from each other varies by up to about 0.4 eV (0.7 in SrTiO₃). No shift of a surface species from a free molecule was checked against measurements, and such a one also has the error of the face's vacuum level. The lines are for this coverage, and include the field of the species in the other cells. In three PBEsol tests outside metals, a quarter of the coverage moved a line by 0.14 to 0.37 eV, or 14 to 27% of the species' change to the vacuum level. A line also depends on its structure: bonds 0.02 Å shorter moved one molecule's Hf 4f by 0.22 eV.", "substrate": {"about": "Its own lines are of a hole on one atom near the clean slab's middle, which is only 5 Å under its outermost atoms, moved by their initial-state shifts to the mean of that element's atoms there.", "binding_energy_eV": {"Hf 4f7/2": {"r²SCAN": 22.11, "HSE06": 22.1, "PBEsol": 21.76}, "O 1s": {"r²SCAN": 536.05, "HSE06": 536.04, "PBEsol": 536.18}}, "standard_deviation_of_those_atoms'_levels_in_r²SCAN_eV": {"Hf": 0.02, "O": 0.19}, "electronic_permittivity_in_the_slab's_middle_in_r²SCAN": 4.2, "change_of_the_vacuum_level_from_the_clean_face's_in_r²SCAN_eV": -0.49}, "lines": [{"line": "S 2p3/2", "atom": "S1", "which_is": "S in C2H5S, bonded to C, and to 2 Hf of the surface", "atoms_like_it_with_itself": 1, "bond_lengths_ang": {"C": [1.83], "surface Hf": [2.63, 2.71]}, "height_over_the_clean_face's_outermost_heavy_atom_ang": 1.1, "binding_energy_eV": {"r²SCAN": 167.31, "HSE06": 167.37, "PBEsol": 167.44}, "shifts": [{"from": "free EtSH's S bonded to H and C", "eV": {"r²SCAN": -1.87, "HSE06": -1.83, "PBEsol": -1.77}, "initial-state_part_in_r²SCAN_eV": 0.27, "final-state_part_in_r²SCAN_eV": -2.14}], "in_r²SCAN": {"bader_charge_without_and_with_the_hole_e": [-0.65, -0.39], "species'_gain_of_bader_electrons_with_the_hole": 0.33, "correction_for_the_hole's_images_already_included_eV": 3.21}}, {"line": "C 1s", "atom": "C2", "which_is": "C in C2H5S, bonded to 2 H, C and S", "atoms_like_it_with_itself": 1, "bond_lengths_ang": {"H": [1.09, 1.09], "C": [1.52], "S": [1.83]}, "height_over_the_clean_face's_outermost_heavy_atom_ang": 2.1, "binding_energy_eV": {"r²SCAN": 290.4, "HSE06": 290.44, "PBEsol": 290.41}, "shifts": [{"from": "free EtSH's C bonded to 2 H, C and S", "eV": {"r²SCAN": -1.14, "HSE06": -1.11, "PBEsol": -1.18}, "initial-state_part_in_r²SCAN_eV": 0.3, "final-state_part_in_r²SCAN_eV": -1.44}], "in_r²SCAN": {"bader_charge_without_and_with_the_hole_e": [0.02, -1.05], "species'_gain_of_bader_electrons_with_the_hole": 0.21, "correction_for_the_hole's_images_already_included_eV": 3.4}}, {"line": "C 1s", "atom": "C3", "which_is": "C in C2H5S, bonded to 3 H and C", "atoms_like_it_with_itself": 1, "bond_lengths_ang": {"H": [1.09, 1.09, 1.09], "C": [1.52]}, "height_over_the_clean_face's_outermost_heavy_atom_ang": 3.0, "binding_energy_eV": {"r²SCAN": 290.19, "HSE06": 290.21, "PBEsol": 290.18}, "shifts": [{"from": "free EtSH's C bonded to 3 H and C", "eV": {"r²SCAN": -0.72, "HSE06": -0.7, "PBEsol": -0.74}, "initial-state_part_in_r²SCAN_eV": 0.39, "final-state_part_in_r²SCAN_eV": -1.11}], "in_r²SCAN": {"bader_charge_without_and_with_the_hole_e": [0.09, -1.09], "species'_gain_of_bader_electrons_with_the_hole": 0.15, "correction_for_the_hole's_images_already_included_eV": 3.59}}, {"line": "Hf 4f7/2", "atom": "Hf4", "which_is": "surface Hf bonded to 6 O, and to S of the species", "atoms_like_it_with_itself": 1, "bond_lengths_ang": {"O": [1.96, 2.02, 2.12, 2.13, 2.42, 2.71], "species S": [2.71]}, "height_over_the_clean_face's_outermost_heavy_atom_ang": -1.0, "binding_energy_eV": {"r²SCAN": 22.26, "HSE06": 22.26, "PBEsol": 21.9}, "shifts": [{"from": "the substrate's own line", "eV": {"r²SCAN": 0.14, "HSE06": 0.16, "PBEsol": 0.15}, "initial-state_part_in_r²SCAN_eV": 0.13, "final-state_part_in_r²SCAN_eV": 0.01}], "in_r²SCAN": {"bader_charge_without_and_with_the_hole_e": [2.56, 2.64], "correction_for_the_hole's_images_already_included_eV": 2.97}}, {"line": "O 1s", "atom": "O5", "which_is": "surface O bonded to H and 2 Hf", "atoms_like_it_with_itself": 1, "bond_lengths_ang": {"H": [0.97], "Hf": [2.05, 2.42]}, "height_over_the_clean_face's_outermost_heavy_atom_ang": 0.1, "binding_energy_eV": {"r²SCAN": 537.73, "HSE06": 537.73, "PBEsol": 537.71}, "shifts": [{"from": "the substrate's own line", "eV": {"r²SCAN": 1.68, "HSE06": 1.69, "PBEsol": 1.53}, "initial-state_part_in_r²SCAN_eV": 0.85, "final-state_part_in_r²SCAN_eV": 0.83}], "in_r²SCAN": {"bader_charge_without_and_with_the_hole_e": [-1.38, null], "correction_for_the_hole's_images_already_included_eV": 3.05}}, {"line": "Hf 4f7/2", "atom": "Hf6", "which_is": "surface Hf bonded to 5 O, and to S of the species", "atoms_like_it_with_itself": 1, "bond_lengths_ang": {"O": [2.02, 2.04, 2.08, 2.12, 2.34], "species S": [2.63]}, "height_over_the_clean_face's_outermost_heavy_atom_ang": -0.8, "binding_energy_eV": {"r²SCAN": 21.93, "HSE06": 21.93, "PBEsol": 21.6}, "shifts": [{"from": "the substrate's own line", "eV": {"r²SCAN": -0.18, "HSE06": -0.17, "PBEsol": -0.16}, "initial-state_part_in_r²SCAN_eV": -0.2, "final-state_part_in_r²SCAN_eV": 0.02}], "in_r²SCAN": {"bader_charge_without_and_with_the_hole_e": [2.57, 2.65], "correction_for_the_hole's_images_already_included_eV": 2.98}}], "agreement_of_the_functionals": {"shifts_whose_sign_they_agree_on": 6, "shifts_whose_sign_they_disagree_on": 0, "their_mean_span": "0.07 eV, or 7% of the shifts' mean size"}, "clean_face's_top_atoms'_binding_energies_in_r²SCAN_eV": ["O bonded to 2 Hf, 0.3 Å deep: 535.15", "Hf bonded to 5 O, 0.9 Å deep: 22.14", "Hf bonded to 6 O, 1.1 Å deep: 21.97", "O bonded to 3 Hf, 1.7 Å deep: 536.33", "O bonded to 4 Hf, 2.0 Å deep: 536.36", "O bonded to 4 Hf, 2.6 Å deep: 536.13"], "structure": {"about": "In Å, with z along the outward normal. The atoms with lines are numbered, and the rest of the species and the slab's nearest atoms follow.", "cell_ang": [[10.179, 0.0, 0.0], [0.0, 10.368, 0.0], [0.0, 0.0, 24.0]], "atoms": ["S1 0.00 0.00 0.00", "C2 -1.14 1.00 1.03", "C3 -2.06 0.12 1.85", "Hf4 -1.35 -0.95 -2.15", "O5 -0.14 -2.73 -1.06", "Hf6 1.06 1.46 -1.92", "H -2.70 0.74 2.48", "H -2.70 -0.48 1.20", "H -1.50 -0.55 2.50", "H -1.68 1.66 0.36", "H -0.50 1.61 1.66", "H -0.02 -2.41 -0.15", "O -2.70 0.26 -1.41", "O 2.30 2.80 -2.75", "O -2.71 -2.34 -2.73", "O -0.13 2.92 -1.15", "Hf 1.23 -3.85 -2.12", "O 0.28 -0.04 -3.14", "O 2.76 0.28 -1.49", "O -2.07 -0.26 -4.04", "O -0.07 2.48 -3.70", "O -0.01 -2.74 -3.69", "O 2.37 -2.42 -2.78", "O -2.51 5.43 -1.37", "O 0.27 -5.27 -3.18", "Hf -3.63 -1.51 -4.58", "Hf 1.41 3.62 -4.56", "Hf -4.11 1.55 -2.06", "Hf -0.83 1.05 -4.95", "O 3.03 -0.38 -4.17", "O -2.80 2.81 -2.78", "Hf -1.33 4.07 -2.23", "O 2.65 -4.98 -1.35"]}, "run_times": ["the ground state of a slab in VASP, in PBEsol and then r²SCAN and then HSE06, with its answer to a field (105 atoms): 2,079 s on 16 vCPUs (AMD EPYC).", "a core hole of a slab in VASP, in PBEsol and then r²SCAN and then HSE06, 6 runs (105 atoms): 907 to 1,752 s each on 16 vCPUs (AMD EPYC)."]}